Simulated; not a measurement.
{"formula": "Ga2S3", "space_group": "P2_1/c", "property": "spin–orbit splittings at the band edges", "method": {"name": "r²SCAN with spin–orbit coupling", "program": "dft", "known_error": "In our tests on 11 semiconductors with no atom heavier than tellurium, r²SCAN's split-off energies were typically 5% under the measured ones (in Carrier and Wei, arXiv:cond-mat/0403409), while its gaps are usually too narrow, and its spin splittings have had only one test against measurement (Sakano et al., arXiv:1205.3005)."}, "notes": ["The bands, and so the gap, were made self-consistent with spin–orbit coupling, with no atom moved.", "The crystal has an inversion, which with time reversal keeps every level twofold, so no band's spins are split.", "The remaining notes are on the crystal's structure and ground state.", "The gap in r²SCAN is typically 20 to 30% too narrow, by our tests."], "caution": "The crystal's structure or ground state is in some doubt; see the notes after the results.", "values": {"r²SCAN_gap_without_the_coupling_eV": 2.8, "r²SCAN_gap_with_the_coupling_eV": 2.8, "valence_top_at": "Γ", "conduction_bottom_at": "Γ", "valence_spin_splitting_meV": 0, "valence_spin_splitting_coefficient_α_eV_Å": 0, "conduction_spin_splitting_meV": 0, "conduction_spin_splitting_coefficient_α_eV_Å": 0}, "measured": ["Measured on Ga2S3 (Cc): band gap 3.2 eV.", "Measured on Ga2S3 (α): band gap 3.42 eV (77 K, transmission and reflectivity).", "Measured on Ga2S3 (Cc): band gap 3.4 eV."], "structure": {"cell": {"a": 6.409, "b": 7.224, "c": 11.891, "beta": 121.37}, "sites": [["Ga", "4e", 0.0171, 0.1963, 0.4475], ["Ga", "4e", 0.2999, 0.5692, 0.8607], ["S", "4e", 0.0671, 0.1053, 0.6462], ["S", "4e", 0.2559, 0.5845, 0.6636], ["S", "4e", 0.3918, 0.2274, 0.4616]], "relaxed_in": "r²SCAN", "starting_structure": "a calculated one from the Alexandria database"}, "ground_state": {"method": "r²SCAN", "program": "dft", "energy_above_hull_meV_per_atom": 58, "magnetic_order": "none"}, "notes_on_the_results": {"notes": ["Without the coupling, neither edge is a threefold level that lies clear of the other bands, so no split-off energy is given.", "The remaining notes are on the crystal's structure and ground state.", "The crystal lies 58 meV per atom above another structure of this formula, a measured one (COD 8101056) in space group Cc."]}, "run_times": {"this_property": ["r²SCAN+SOC single point with band energies (20 atoms, 24 k-points, with a search for the band edges over many further k-points): 18 s on 16 vCPUs (AMD EPYC)."]}}